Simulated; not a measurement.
{"formula": "GdAu", "space_group": "Cmcm", "property": "surface energy and work function", "of": {"face": "(0 0 1)", "termination": "GdAu, with GdAu at 2.33 Å beneath it as cut"}, "method": {"name": "r²SCAN on a slab", "program": "dft", "known_error": "In our r²SCAN tests on four faces of Fe and Ni, work functions were 0.25 to 1.0 eV too low, and Fe's mean surface energy matched measurement; other magnets' are untested."}, "notes": ["The slab was started in the crystal's magnetic order, and no other was tried at the face.", "The surface stress is rough: in our test on one face of a metal, it went from 0.8 to 1.9 N/m with the mesh and the thickness.", "The moments are sizes, for each element's outermost atoms, however deep those lie. Each is within a sphere whose radius is about 0.4 of its atom's shortest bond, so a change in that bond at the face changes the value by that alone.", "The cut breaks 19.0 Gd–Au (3.05 Å) and 4.8 Au–Au (3.05 Å) bonds per nm², for the two new faces together.", "The slab is bare and stoichiometric. A learned potential (PET-OMat, with Tb for Gd) chose its cut and starting positions, from which r²SCAN relaxed it. A reconstruction may have been missed, and no other thickness was tried.", "The values leave out spin–orbit coupling.", "The remaining notes are on the crystal's structure and ground state.", "r²SCAN can choose the wrong magnetic order in a metal."], "structure": {"cell": {"a": 3.795, "b": 11.088, "c": 4.653}, "sites": [["Gd", "4c", 0, 0.1381, 0.25], ["Au", "4c", 0, 0.4113, 0.25]], "relaxed_in": "r²SCAN", "starting_structure": "a calculated one from the Open Quantum Materials Database", "slab": {"atoms": 12, "thickness_A": 14.0, "surface_cell": {"a": 3.8, "b": 5.86, "gamma": 108.9}}}, "values": {"surface_energy_J_per_m2": 1.18, "work_function_eV": 3.4, "tensile_surface_stress_averaged_over_directions_N_per_m": 1.1, "outer_atoms_move_out_from_slab_middle_A": {"Gd": -0.07, "Au": -0.09}, "moment_within_spheres_of_topmost_atoms_μB": {"Gd": 7.22}, "their_moment_within_spheres_in_the_crystal_μB": {"Gd": 7.14}}, "ground_state": {"method": "r²SCAN", "program": "dft", "energy_above_hull_meV_per_atom": 0, "magnetic_order": "antiferromagnetic"}, "run_times": {"this_property": ["The learned potential PET-OMat, first guess at the structure, which DFT may not use (4 atoms): 9 s on 4 vCPUs (Intel Xeon).", "The learned potential PET-OMat, screening and relaxations of candidate slabs, 3 runs (at most 96 atoms): from 19 s (1 face) to 74 s (13 faces) on 16 vCPUs, summing to 1.9 min.", "r²SCAN relaxation in a fixed cell (12 atoms, 80 k-points, spin-polarised, cell with vacuum, 4 steps): 2.1 min on 4 vCPUs (Intel Xeon 6975P-C).", "r²SCAN relaxation in a fixed cell, 2 runs (12 atoms, spin-polarised, cell with vacuum): 42 s (100 k-points, 4 steps) and 1.7 min (56 k-points, 5 steps) on 16 vCPUs.", "r²SCAN single point, 3 runs (spin-polarised): from 75 s (4 atoms, 2,160 k-points) to 5.8 min (4 atoms, 2,280 k-points) on 4 vCPUs, summing to 11 min.", "r²SCAN single point, 3 runs (spin-polarised): from 32 s (4 atoms, 3,150 k-points) to 2.1 min (12 atoms, 225 k-points, cell with vacuum) on 16 vCPUs, summing to 3.2 min.", "Together these used 2.9 vCPU-hours.", "These runs were for 3 cuts of its faces together."]}}